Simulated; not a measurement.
{"formula": "Ba8Sb3AsI4", "space_group": "R-3m", "property": "electric field gradients and quadrupole couplings", "method": {"name": "r²SCAN+rVV10", "program": "dft", "known_error": "In our tests on 74 crystals, 83 quadrupole couplings of various elements lay typically 10% from the measured ones, and within 25% four times in five, though small ones can be far off."}, "notes": ["The gradients are for atoms at rest. Vzz is the tensor's principal value of largest size. A coupling is the size of eQVzz/h, for the isotope's tabulated quadrupole moment Q (Stone, IAEA, INDC(NDS)-0833, 2021). A site's number counts its element's sites in the structure's order.", "Spin–orbit coupling is left out, which can move the gradients at and beside Sb and I. In our tests it moved some heavy elements' by next to nothing, and Bi's in Bi₂Se₃ by over half.", "The remaining notes are on the crystal's structure and ground state.", "Without spin–orbit coupling, a narrow gap in r²SCAN+rVV10 of a compound of Sb, Te, Hg or Tl can be too wide as well as too narrow.", "With spin–orbit coupling a gap in r²SCAN+rVV10 is usually too narrow, so it needn't be nearer the real one than the gap without."], "caution": "Some of these results are doubtful; see the notes after them.", "values": {"sites": {"Ba1": {"Vzz_1e21_V_per_m2": 3.67, "asymmetry": 0.0, "isotope": "137Ba", "quadrupole_coupling_size_MHz": 21.0, "highest_NQR_line_MHz": 10.5}, "Ba2": {"Vzz_1e21_V_per_m2": 3.84, "asymmetry": 0.13, "isotope": "137Ba", "quadrupole_coupling_size_MHz": 21.9, "highest_NQR_line_MHz": 11.0}, "Sb": {"Vzz_1e21_V_per_m2": 4.72, "asymmetry": 0.34, "isotope": "121Sb", "quadrupole_coupling_size_MHz": 62.0, "highest_NQR_line_MHz": 18.2}, "As": {"Vzz_1e21_V_per_m2": 3.15, "asymmetry": 0.0, "isotope": "75As", "quadrupole_coupling_size_MHz": 23.7, "highest_NQR_line_MHz": 11.8}, "I1": {"Vzz_1e21_V_per_m2": -4.45, "asymmetry": 0.0, "Vzz_axis": "along c", "isotope": "127I", "quadrupole_coupling_size_MHz": 74.1, "highest_NQR_line_MHz": 22.2}, "I2": {"Vzz_1e21_V_per_m2": -2.94, "asymmetry": 0.92, "Vzz_axis": "at 42° to its shortest bond (to Ba)", "isotope": "127I", "quadrupole_coupling_size_MHz": 48.9, "highest_NQR_line_MHz": 13.1}}}, "structure": {"cell": {"a": 9.982, "c": 24.613}, "sites": [["Ba", "6c", 0, 0, 0.2397], ["Ba", "18h", 0.162, 0.838, 0.5713], ["Sb", "9d", 0.5, 0, 0.5], ["As", "3b", 0, 0, 0.5], ["I", "3a", 0, 0, 0], ["I", "9e", 0.5, 0, 0]], "relaxed_in": "r²SCAN+rVV10", "starting_structure": "a calculated one from the Alexandria database"}, "ground_state": {"method": "r²SCAN+rVV10", "program": "dft", "energy_above_hull_meV_per_atom": 5, "magnetic_order": "none"}, "notes_on_the_results": {"notes": ["By Löwdin's projections, I1's p orbital along the axis of Vzz holds 1.79 electrons, and the two across it 1.80 each on average; I2's p orbital along the axis of Vzz holds 1.77 electrons, and the two across it 1.79 each on average. These counts move charge from anions to cations, so they compare only between sites with like neighbours, and to about 0.03 electron. In our tests an imbalance of under 0.2 electron followed the gradient poorly.", "Where the asymmetry is near 1, Vzz's sign and axis say little."]}, "run_times": {"this_property": ["r²SCAN+rVV10 single point with electric field gradients (16 atoms, 4×4×4 k-mesh): 51 s on 4 vCPUs (Intel Xeon).", "r²SCAN+rVV10 single point (16 atoms, 4×4×4 k-mesh): 69 s on 4 vCPUs (Intel Xeon).", "Together these used 8.0 vCPU-minutes."]}}